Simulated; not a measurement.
{"reaction": "Y(MeCp)3 + HF → Y(MeCp)2F + MeCpH", "what": "Exchange of MeCp in tris(methylcyclopentadienyl)yttrium with HF, in the gas", "ligands": {"MeCp": "methylcyclopentadienyl"}, "about": "Each species is calculated as one uncharged molecule in vacuum, in its lowest form found, whatever its form in a real solid, liquid or vapour. Molecules are chosen to fill series, and some have never been made.", "series": ["Exchange of X in YX3 with HF, in the gas", "Exchange of MeCp in Y(MeCp)3 with a co-reactant, in the gas"], "method": {"program": "The DFT code, in Gaussian basis sets, with all electrons and scalar relativity (X2C).", "structures": "Shapes, conformers and spins were searched with the learned potential OrbMol-v2. The lowest few of each spin were then relaxed in PBE0-D3(BJ), which also gave the harmonic vibrations. That used x2c-TZVPPall on C and H, and the energies' basis on other atoms.", "energies": "Single points on those structures, each with a search for lower electronic states, in x2c-TZVPPall (quadruple zeta from K on) with added diffuse functions, and with no counterpoise correction. Open shells are unrestricted, and so is a singlet where that lowers it. Each species has the spin that is lowest in ωB97M-V, which is the main method. ωB97M(2) is a double hybrid.", "CCSD(T)": "On restricted Hartree–Fock orbitals, in x2c-TZVPPall, plus MP2's change on going to x2c-QZVPPall with added diffuse functions. Hf to Hg instead have cc-pwCVTZ-PP and cc-pwCVQZ-PP, with core potentials. The valence is correlated, with any shells just under it, and the rest is frozen. It isn't extrapolated to a complete basis.", "thermal_terms": "An ideal gas at 1 bar, of rigid rotors with PBE0-D3(BJ)'s unscaled harmonic vibrations. The entropy of modes under about 100 cm⁻¹ is damped by Grimme's formula. Only one conformer counts, so entropies and free energies of floppy molecules are rough. All the methods share these terms, and the spin–orbit shift.", "charges_and_bond_orders": "Intrinsic charges and spin populations come from the DFT code's own form of intrinsic atomic orbitals, and bond orders are Wiberg–Mayer indices in similar orbitals.", "spin_orbit_coupling": "Its shift is that of self-consistent two-component PBE0, in a triple-zeta basis with spin–orbit core potentials on heavy atoms. A light degenerate radical has its first-order lowering instead, and a free F, Cl or Br atom has its hydride's shift plus that lowering (an atom's from the DFT code's built-in PBE atom)."}, "check_against_measurements": "This reaction counts as unchecked, as the check had too few cases like it. On 30 measured exchange enthalpies (nearly all the mean, per ligand, of replacing all of a centre's halides, methyls or hydrides with HF or water), ωB97M-V is off by a mean of 5 kJ/mol (11%), and passes the marks that were set beforehand.", "check_of_the_search": "Of 139 random reactions that were searched again, with 2.5 times the effort and other random starts, 0 of 263 species and 2 of 32 saddles came out over 4 kJ/mol lower. The largest fall in a barrier was 41 kJ/mol (13%). The reaction enthalpies moved by a mean of 0.1 kJ/mol (0.04%). That leaves out 1 whose repeat hadn't ended.", "products_less_reactants": {"enthalpy_at_298_K_kJ_per_mol": {"ωB97M-V": -45.1, "PBE0-D3(BJ)": -44.9, "r²SCAN-D4": -56.0, "ωB97M(2)": -41.7, "CCSD(T)": -39.4}, "agreement": "The 5 values agree on its sign. They span 17 kJ/mol, or 37% of ωB97M-V's.", "its_parts_kJ_per_mol": {"ωB97M-V electronic energy": -44.2, "spin–orbit shift": 0.0, "PBE0-D3(BJ) zero-point energy": 2.5, "heating to 298 K": -3.4}, "PBE0-D3(BJ)_entropy_at_298_K_J_per_mol_K": 67, "ωB97M-V_Gibbs_energy_at_1_bar_kJ_per_mol": {"298 K": -65, "500 K": -78, "700 K": -91}, "D3(BJ)_dispersion's_part_of_PBE0's_value_kJ_per_mol": 29.3}, "barrier": {"path": "One step, in the reactant's spin, in which one molecule of the co-reactant binds to the centre, and passes a hydrogen to the leaving ligand's donor atom. No other mechanism was searched, and one may be faster. Any complex of the two reactants isn't calculated here. Where a Lewis acid meets a base such as NH3 or H2O, the barrier from their complex can be higher by 100 kJ/mol or more.", "search": "It's the lowest found in 32 tries with the learned potential OrbMol-v2, refined in ωB97M-V. Only the potential's own saddle, which lies close by, was followed downhill to both sides.", "check_against_measurements": "This kind of step is unchecked, as the check had no such case. A check on 9 measured activation energies (of β-hydride elimination from alkyls of B, Al and Ga, and of the decay of SiH4, Si2H6 and GeH4) missed its marks, as only 5 gave a saddle in PBE0. With ωB97M-V added for such saddles, 9 of the same cases give one, and ωB97M-V is off by a mean of 10 kJ/mol (6.3%), and most on Si2H6, whose saddle lies under its products. Its changes between like molecules are 83% off, and too few are clear for a verdict.", "notes": ["PBE0-D3(BJ) gave no saddle here that could be followed down to both sides, so for this barrier the structures and vibrations of the saddle and the reactants are ωB97M-V's.", "The saddle lies below the separate reactants, which first bind to each other."], "from_the_separate_reactants_to_the_saddle_without_tunnelling": {"enthalpy_at_298_K_kJ_per_mol": {"ωB97M-V": -33.2, "PBE0-D3(BJ)": -37.6, "r²SCAN-D4": -55.2, "ωB97M(2)": -28.3}, "agreement": "The 4 values agree on its sign. They span 27 kJ/mol, or 81% of ωB97M-V's.", "its_parts_kJ_per_mol": {"ωB97M-V electronic energy": -23.2, "spin–orbit shift": 0.0, "ωB97M-V zero-point energy": -6.0, "heating to 298 K": -4.0}, "ωB97M-V_entropy_at_298_K_J_per_mol_K": -128, "ωB97M-V_Gibbs_energy_at_1_bar_kJ_per_mol": {"298 K": 5, "500 K": 32, "700 K": 60}, "D3(BJ)_dispersion's_part_of_PBE0's_value_kJ_per_mol": -6.7}, "saddle_in_ωB97M-V_with_PBE0's_charges_and_orders": {"imaginary_wavenumber_cm⁻¹": 810, "breaking": [{"bond": "F–H", "length_Å": 1.123, "order": 0.4}, {"bond": "Y–C", "length_Å": 3.308, "order": 0.04}], "forming": [{"bond": "C–H", "length_Å": 1.462, "order": 0.33}, {"bond": "Y–F", "length_Å": 2.272, "order": 0.31}], "moving_hydrogen's_intrinsic_charge_e": 0.38, "centre's_intrinsic_charge_e": 1.31, "atoms_Å": "Y 0.000 0.000 0.000; C -1.432 -0.430 -2.177; C -1.675 0.919 -1.820; C -2.980 1.491 -1.350; C -0.473 1.625 -2.025; C 0.511 0.722 -2.486; C -0.094 -0.548 -2.598; H -2.157 -1.229 -2.123; H -3.653 1.669 -2.190; H -3.485 0.817 -0.658; H -2.831 2.445 -0.843; H -0.332 2.681 -1.852; H 1.528 0.971 -2.751; H 0.387 -1.451 -2.939; C 0.045 2.418 1.037; C -0.244 1.584 2.141; C -1.512 1.581 2.941; C 0.899 0.797 2.381; C 1.894 1.146 1.437; C 1.367 2.157 0.609; H -0.628 3.148 0.615; H -1.453 2.301 3.758; H -1.706 0.600 3.372; H -2.372 1.846 2.326; H 0.991 0.054 3.157; H 2.888 0.730 1.377; H 1.881 2.645 -0.204; C -0.734 -3.086 0.937; C 0.220 -2.651 1.921; C -0.020 -2.603 3.397; C 1.357 -2.232 1.252; C 1.168 -2.441 -0.155; C -0.095 -2.985 -0.340; H -1.578 -3.732 1.147; H 0.885 -2.313 3.930; H -0.805 -1.887 3.652; H -0.334 -3.576 3.777; H 2.247 -1.839 1.719; H 1.904 -2.266 -0.928; H -0.531 -3.278 -1.283; F -1.905 -0.794 0.951; H -1.498 -1.840 0.971"}}, "rates": {"method": "Transition-state theory for this one path, with no tunnelling or recrossing, for a free precursor molecule in 100 Pa of the co-reactant. It's capped where the step or its reverse would outrun the collisions of hard spheres 5 Å across. Where the two bind by over about 90 kJ/mol, most of the precursor can be held as their complex, and reacts more slowly than this. It's the forward rate alone, in the high-pressure limit, so a small molecule at a reactor's pressure can be far slower, and a surface far faster. The rates aren't checked against measurements, and an error of 10 kJ/mol changes one 8-fold at 300 °C. The methods share their entropies, whose error can be tenfold too, and isn't in the spread.", "200 °C": {"log10_of_the_rate_per_s": {"ωB97M-V": 6.8, "PBE0-D3(BJ)": 6.9, "r²SCAN-D4": 6.9, "ωB97M(2)": 6.3}, "spread_across_methods_in_powers_of_ten": 0.7, "at the cap that the reactants' meeting sets": ["PBE0-D3(BJ)", "r²SCAN-D4"], "in_ωB97M-V": {"set_by": "the saddle", "ΔH_kJ_per_mol": -34, "log10_of_the_prefactor_of_exp(−ΔH/RT)_per_s": 3.1}}, "300 °C": {"log10_of_the_rate_per_s": {"ωB97M-V": 6.2, "PBE0-D3(BJ)": 6.6, "r²SCAN-D4": 6.9, "ωB97M(2)": 5.8}, "spread_across_methods_in_powers_of_ten": 1.1, "at the cap that the reactants' meeting sets": ["r²SCAN-D4"], "in_ωB97M-V": {"set_by": "the saddle", "ΔH_kJ_per_mol": -34, "log10_of_the_prefactor_of_exp(−ΔH/RT)_per_s": 3.1}}, "400 °C": {"log10_of_the_rate_per_s": {"ωB97M-V": 5.8, "PBE0-D3(BJ)": 6.1, "r²SCAN-D4": 6.9, "ωB97M(2)": 5.4}, "spread_across_methods_in_powers_of_ten": 1.5, "at the cap that the reactants' meeting sets": ["r²SCAN-D4"], "in_ωB97M-V": {"set_by": "the saddle", "ΔH_kJ_per_mol": -33, "log10_of_the_prefactor_of_exp(−ΔH/RT)_per_s": 3.2}}}, "species": [{"species": "Y(MeCp)3", "name": "tris(methylcyclopentadienyl)yttrium", "formula": "C18H21Y", "spin": "singlet", "starts_relaxed": {"by the learned potential": 40, "by DFT, until clearly higher": 2}, "in_PBE0-D3(BJ)": {"bonds_to_the_centre": [{"ligand": "MeCp", "count": 3, "binds": "by 5 of its 5 possible donor atoms", "distances_Å": {"Y–C": [2.645, 2.647, 2.667, 2.686, 2.708]}, "sum_of_those_bonds'_orders": 0.99, "ligand's_intrinsic_charge_e": -0.41}], "angles_degrees": {"MeCp–Y–MeCp": [120]}, "centre's_charge_e": {"intrinsic": 1.24, "Bader": 1.94}, "dipole_moment_D": 0.79, "highest_filled_level_eV": -5.45, "orbital_gap_eV": 4.28, "zero_point_energy_kJ_per_mol": 877.7, "entropy_at_298_K_J_per_mol_K": 585, "strongest_harmonic_infrared_bands_[cm⁻¹,km/mol]": [[280, 55], [333, 57], [786, 392], [861, 124], [3039, 102]], "atoms_Å": "Y 0.000 0.000 0.000; C -1.620 -0.413 -2.130; C -2.327 0.443 -1.265; C -3.621 0.150 -0.578; C -1.631 1.676 -1.240; C -0.500 1.570 -2.069; C -0.484 0.266 -2.609; H -1.893 -1.430 -2.364; H -4.471 0.452 -1.196; H -3.736 -0.916 -0.372; H -3.708 0.687 0.369; H -1.938 2.552 -0.689; H 0.225 2.345 -2.260; H 0.248 -0.128 -3.300; C 0.641 2.527 0.742; C 0.011 1.941 1.856; C -1.269 2.378 2.492; C 0.866 0.915 2.326; C 2.001 0.863 1.497; C 1.853 1.853 0.503; H 0.244 3.341 0.156; H -1.085 3.117 3.276; H -1.796 1.542 2.958; H -1.943 2.838 1.767; H 0.678 0.295 3.191; H 2.837 0.187 1.602; H 2.562 2.081 -0.280; C -0.942 -2.471 0.134; C -0.560 -2.180 1.466; C -1.477 -2.079 2.642; C 0.845 -2.101 1.486; C 1.327 -2.307 0.180; C 0.217 -2.554 -0.657; H -1.957 -2.623 -0.203; H -1.059 -1.447 3.427; H -2.451 -1.669 2.362; H -1.660 -3.063 3.083; H 1.447 -1.893 2.357; H 2.365 -2.316 -0.120; H 0.255 -2.768 -1.714"}}, {"species": "HF", "name": "hydrogen fluoride", "formula": "HF", "smiles": "F", "spin": "singlet"}, {"species": "Y(MeCp)2F", "name": "fluorobis(methylcyclopentadienyl)yttrium", "formula": "C12H14FY", "spin": "singlet", "starts_relaxed": {"by the learned potential": 32, "by DFT, until clearly higher": 3}, "in_PBE0-D3(BJ)": {"bonds_to_the_centre": [{"ligand": "MeCp", "count": 2, "binds": "by 5 of its 5 possible donor atoms", "distances_Å": {"Y–C": [2.617, 2.618, 2.62, 2.627, 2.644]}, "sum_of_those_bonds'_orders": 1.01, "ligand's_intrinsic_charge_e": -0.41}, {"ligand": "F", "count": 1, "distances_Å": {"Y–F": 2.018}, "bond_order": 0.73, "relaxed_force_constant_N_per_m": 258, "ligand's_intrinsic_charge_e": -0.57}], "angles_degrees": {"F–Y–MeCp": [112, 113], "MeCp–Y–MeCp": [135]}, "centre's_charge_e": {"intrinsic": 1.39, "Bader": 2.06}, "dipole_moment_D": 1.5, "highest_filled_level_eV": -6.35, "orbital_gap_eV": 5.01, "zero_point_energy_kJ_per_mol": 588.2, "entropy_at_298_K_J_per_mol_K": 513, "strongest_harmonic_infrared_bands_[cm⁻¹,km/mol]": [[350, 70], [533, 100], [783, 202], [851, 78], [3048, 68]], "atoms_Å": "Y 0.000 0.000 0.000; C 0.539 -1.852 -1.770; C 0.637 -0.640 -2.485; C -0.255 -0.185 -3.593; C 1.745 0.061 -1.954; C 2.342 -0.727 -0.942; C 1.590 -1.909 -0.822; H -0.207 -2.617 -1.938; H -0.018 0.838 -3.888; H -1.305 -0.211 -3.298; H -0.135 -0.818 -4.475; H 2.102 1.020 -2.305; H 3.216 -0.466 -0.365; H 1.794 -2.726 -0.145; C -0.076 1.733 1.960; C -0.959 0.708 2.359; C -2.438 0.823 2.524; C -0.174 -0.449 2.577; C 1.183 -0.130 2.343; C 1.244 1.219 1.954; H -0.364 2.747 1.720; H -2.909 1.249 1.636; H -2.888 -0.155 2.700; H -2.688 1.459 3.377; H -0.553 -1.404 2.914; H 2.022 -0.804 2.444; H 2.142 1.772 1.716; F -1.823 0.460 -0.735"}}, {"species": "MeCpH", "name": "1-methylcyclopentadiene", "formula": "C6H8", "smiles": "CC1=CC=CC1", "spin": "singlet"}], "run_times": ["search over shapes, conformers and spins, with the learned potential OrbMol-v2, 4 runs (2 to 40 atoms): 10 to 248 s each on 4 vCPUs (AMD EPYC, Intel Xeon).", "PBE0-D3(BJ) relaxations and vibrations, in the DFT code, 2 runs (28 to 40 atoms): 363 to 605 s each on 16 vCPUs (AMD EPYC).", "single points in four functionals, with PBE0's charges and bond orders, in the DFT code, 4 runs (28 to 42 atoms): 132 to 303 s each on 16 vCPUs (AMD EPYC).", "PBE0-D3(BJ) relaxations and vibrations, in the DFT code, 2 runs (2 to 14 atoms): 4 to 38 s each on 4 vCPUs (AMD EPYC).", "single points in four functionals, with PBE0's charges and bond orders, in the DFT code, 3 runs (2 to 14 atoms): 6 to 54 s each on 4 vCPUs (AMD EPYC).", "PBE0 single points without and with spin–orbit coupling, in the DFT code, 3 runs (40 to 42 atoms): 23 to 25 s each on 16 vCPUs (AMD EPYC).", "CCSD(T) in a triple-zeta basis, and MP2 in a quadruple-zeta one, in the DFT code, 2 runs (28 to 40 atoms): 65 to 215 s each on one H200.", "PBE0 single points without and with spin–orbit coupling, in the DFT code, 3 runs (2 to 14 atoms): 3 to 6 s each on 4 vCPUs (AMD EPYC).", "CCSD(T) in a triple-zeta basis, and MP2 in a quadruple-zeta one, in the DFT code (2 atoms): 3 s on 4 vCPUs (AMD EPYC).", "PBE0 single points without and with spin–orbit coupling, in the DFT code (28 atoms): 23 s on 8 vCPUs (AMD EPYC).", "CCSD(T) in a triple-zeta basis, and MP2 in a quadruple-zeta one, in the DFT code (14 atoms): 27 s on 16 vCPUs (AMD EPYC).", "search for the saddle point, with the learned potential OrbMol-v2 (42 atoms): 1,619 s on 4 vCPUs (AMD EPYC).", "PBE0-D3(BJ) saddle search and vibrations, in the DFT code (42 atoms): 2,443 s on 16 vCPUs (AMD EPYC).", "ωB97M-V saddle search, relaxations and vibrations, in the DFT code (42 atoms): 74 s on one H100."]}